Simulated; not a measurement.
{"material": "amorphous SiO₂/largely crystalline HfO₂ with an oxide layer of 50% Ba and 50% V", "family": "dipole layers between amorphous silica and largely crystalline hafnia", "design": {"dopant": "Ba", "codopant": "V", "share": 50}, "added_cations_1e14_per_cm2": {"Ba": 3.63, "V": 3.63}, "method": "Learned potentials made this structure. NEP89 quenched the two films, and PET-MAD relaxed them, and then, with every mass set to 25 u, melted the middle of the stack at 5000 K, held it at 3200 K for 4.5 ps, cooled it to 1400 K in 9 ps and then to 100 K, and relaxed it. r²SCAN at 500 eV (PAW, Γ point, dipole correction) then relaxed it for up to 12 steps, towards 0.12 eV/Å. Atoms tagged 0 stayed where the potentials put them, and those tagged 2 moved as one body. The undoped stacks' and crystalline oxides' values were calculated beforehand in the DFT code, with the same PAW files. A threshold shift is the vacuum step of a blank, which is the same stack with a layer of HfO₂, less this stack's.", "check_against_measurements": "This method missed its check: for six elements, differences between mean shifts were 0.32 V off, where 0.25 was allowed and predicting no change gives 0.44. That supports a large change's direction, and not its size. The other quantities are unchecked. No measured shift was compared for Ba. No measured shift was compared for V.", "limits": "There is no silicon channel, gate metal or fixed charge, and the layer was put at the interface by hand. The potentials have no explicit long-range electrostatics. PET-MAD's energies favour large dipoles more than r²SCAN's do, so it probably exaggerates differences between layers. The slab's free faces can set its gap. The melt's height is fixed by an assumed volume for each oxide, which the added thickness mostly repeats.", "note": "This is one small glass. Its step scatters from glass to glass by 0.6 to 1.2 V, depending on the layer, so only the mean of many is a prediction. A state's shares are as the DFT code divides it among the atoms, and another division would give other shares.", "zero_of_the_shifts": "The blank only adds HfO₂ to HfO₂, which should shift nothing, yet its vacuum step lies 0.26 ± 0.05 V from that of the stack with no layer, for an unknown cause. So the zero of these shifts is unsure by about that much, and those from the blank were mostly more negative than the measured ones.", "threshold_shift_of_all_cells_V": {"mean": -0.621, "standard_error": 0.083, "cells": 127, "mean_from_the_stack_with_no_layer": -0.362}, "r2SCAN": {"vacuum_step_hafnia_less_silica_eV": -1.351, "slab_gap_eV": 2.374, "highest_filled_state_shares": {"Si": 0.02, "O": 0.95, "Hf": 0.01, "V": 0.01, "Ba": 0.01}, "lowest_empty_state_shares": {"Si": 0.02, "O": 0.28, "Hf": 0.0, "V": 0.69, "Ba": 0.0}, "threshold_shift_V": -0.128, "largest_force_left_eV_per_angstrom": 0.095, "dopants": {"Ba": {"effective_coordination_number": 5.83, "oxygen_bond_angstrom": 2.728, "share_of_its_oxygens_on_Si": 0.38, "share_of_its_oxygens_on_Hf": 0.48}, "V": {"effective_coordination_number": 3.84, "oxygen_bond_angstrom": 1.738, "share_of_its_oxygens_on_Si": 0.44, "share_of_its_oxygens_on_Hf": 0.33}}, "Si_O_Si_bridges": 43, "oxygens_on_one_Si": 10, "O_O_bonds": 0}, "structure_from_the_learned_potentials": {"cell_angstrom": [10.5, 10.5, 30.0], "elements": "Si O Si O O O O O O Si O O Si O O O Si O O O Si O O O Si O O O O O Si O Si Si Si Si Si Si O O O O O Si Si O O O Si O O Si O Si Si O O Si O Si O O O O Si O O O O O Si O O Hf O O O O O O O O Hf Hf O Hf O O Hf O O O O O O O O O Hf Hf Hf Hf Hf Hf Hf O Hf O O O O O Hf Hf Hf Hf O O O Hf O O O Hf O O O Hf O O O O O Hf Hf O O O O Hf O Hf O O O O V Ba O O O Ba O Ba O O V Ba V O O O V O O O", "tags": "0010100110000100011111110000010100001110001101101101011001100100011011102112212211121121212121122212121112211112112122112222112222121221121212211111111111111111111111", "positions_angstrom": [[4.132, 8.754, 5.994], [2.688, 8.373, 5.293], [2.671, 0.13, 12.38], [7.721, 10.191, 6.356], [2.425, 0.938, 10.979], [3.812, 10.216, 6.602], [1.936, 1.716, 6.113], [3.622, 1.052, 13.329], [7.452, 1.048, 12.163], [5.612, 3.394, 6.706], [0.353, 2.418, 8.203], [10.269, 0.332, 6.709], [8.254, 7.881, 8.53], [9.559, 3.021, 10.33], [8.756, 3.938, 7.965], [3.432, 5.638, 8.413], [9.342, 2.672, 8.796], [1.583, 1.671, 17.389], [1.724, 5.89, 12.684], [6.749, 3.126, 10.816], [4.305, 8.998, 10.648], [6.221, 2.93, 13.527], [2.132, 2.148, 15.055], [1.429, 6.505, 10.139], [0.407, 1.832, 6.664], [3.043, 1.366, 8.382], [9.001, 9.326, 8.513], [4.945, 4.82, 6.283], [0.233, 7.231, 5.614], [3.504, 9.268, 12.029], [9.237, 6.753, 6.052], [3.498, 8.0, 9.688], [8.638, 3.799, 6.338], [2.546, 6.866, 9.038], [3.883, 5.871, 6.858], [1.753, 7.31, 6.14], [0.686, 6.514, 11.596], [9.839, 3.864, 11.684], [4.601, 10.459, 9.974], [9.83, 2.774, 5.837], [2.514, 5.866, 5.962], [5.71, 3.415, 8.31], [3.208, 3.773, 13.341], [3.488, 2.432, 14.207], [7.04, 8.724, 6.136], [9.928, 5.481, 11.44], [1.328, 10.175, 13.121], [8.46, 1.379, 8.318], [5.535, 3.641, 9.902], [0.753, 3.461, 12.368], [4.424, 7.41, 6.882], [7.756, 0.134, 13.48], [5.634, 8.903, 5.332], [0.1, 9.103, 13.346], [1.686, 4.394, 13.35], [9.16, 6.843, 7.675], [8.917, 5.226, 5.625], [3.594, 1.272, 9.894], [7.921, 7.188, 9.948], [3.354, 1.25, 6.814], [6.888, 8.104, 7.658], [4.202, 6.533, 16.203], [7.098, 3.296, 6.041], [4.581, 2.198, 6.302], [8.854, 0.055, 7.468], [4.658, 2.422, 15.346], [8.595, 3.485, 12.629], [1.863, 7.658, 7.759], [0.122, 8.502, 14.827], [4.257, 2.708, 10.295], [7.226, 2.655, 12.304], [8.114, 7.74, 5.39], [9.185, 1.49, 24.653], [6.908, 1.727, 18.985], [8.168, 3.337, 19.019], [6.376, 1.488, 24.703], [9.186, 4.993, 24.651], [8.091, 8.449, 20.905], [1.446, 3.239, 22.892], [3.941, 8.489, 24.654], [8.209, 6.563, 19.032], [0.103, 5.03, 20.815], [1.566, 8.539, 19.348], [10.48, 10.237, 24.28], [5.329, 1.256, 20.205], [4.263, 3.228, 20.555], [3.936, 1.495, 24.649], [8.087, 4.961, 21.078], [7.813, 1.49, 23.18], [7.863, 10.284, 18.951], [3.977, 6.738, 22.695], [2.882, 3.196, 19.195], [9.191, 8.491, 24.654], [5.43, 5.044, 20.906], [3.096, 6.64, 19.028], [3.933, 4.993, 24.655], [6.375, 4.988, 24.705], [3.97, 3.246, 22.694], [6.865, 4.978, 19.453], [5.23, 6.74, 24.28], [7.037, 8.28, 18.676], [2.564, 4.991, 23.178], [9.466, 3.202, 20.617], [9.528, 6.772, 20.577], [4.362, 6.752, 20.601], [6.696, 3.24, 22.891], [10.482, 6.74, 24.276], [2.888, 1.494, 21.094], [7.93, 8.231, 16.955], [8.032, 1.522, 20.954], [10.042, 2.811, 16.244], [9.222, 3.238, 22.697], [1.576, 4.889, 19.365], [1.532, 1.499, 19.421], [7.812, 4.99, 23.18], [4.181, 10.186, 20.653], [9.225, 10.238, 22.696], [1.126, 4.99, 24.702], [2.5, 8.326, 17.321], [9.315, 10.194, 20.517], [1.125, 1.489, 24.707], [6.382, 8.491, 24.706], [6.699, 10.239, 22.888], [5.225, 3.24, 24.278], [1.469, 4.533, 17.31], [2.89, 10.281, 19.131], [6.701, 6.741, 22.894], [5.233, 10.238, 24.278], [1.449, 10.24, 22.892], [3.975, 10.236, 22.697], [0.116, 8.513, 20.814], [9.225, 6.741, 22.694], [0.278, 10.141, 18.915], [2.568, 8.491, 23.18], [2.562, 1.49, 23.181], [2.833, 8.427, 21.015], [2.889, 5.016, 21.019], [1.452, 6.742, 22.886], [0.516, 6.779, 18.964], [10.476, 3.238, 24.28], [0.045, 1.365, 20.832], [7.817, 8.49, 23.181], [1.132, 8.488, 24.703], [5.347, 8.593, 20.318], [7.128, 3.855, 15.86], [5.638, 8.148, 11.034], [4.002, 7.428, 17.534], [0.005, 6.459, 16.272], [5.647, 6.56, 18.785], [1.074, 4.508, 14.826], [6.516, 1.501, 17.014], [9.406, 10.492, 16.472], [5.556, 5.284, 10.181], [3.677, 0.313, 16.595], [5.646, 3.401, 19.015], [6.728, 9.508, 13.896], [6.498, 6.637, 10.865], [6.456, 7.364, 14.901], [6.55, 2.455, 15.355], [7.857, 1.269, 14.719], [9.255, 10.014, 13.239], [0.201, 7.971, 12.132], [1.125, 3.097, 16.317], [6.954, 6.224, 12.338], [5.211, 8.704, 17.464], [0.39, 3.203, 19.218]]}, "structure_after_r2SCAN": {"cell_angstrom": [10.5, 10.5, 30.0], "elements": "Si O Si O O O O O O Si O O Si O O O Si O O O Si O O O Si O O O O O Si O Si Si Si Si Si Si O O O O O Si Si O O O Si O O Si O Si Si O O Si O Si O O O O Si O O O O O Si O O Hf O O O O O O O O Hf Hf O Hf O O Hf O O O O O O O O O Hf Hf Hf Hf Hf Hf Hf O Hf O O O O O Hf Hf Hf Hf O O O Hf O O O Hf O O O Hf O O O O O Hf Hf O O O O Hf O Hf O O O O V Ba O O O Ba O Ba O O V Ba V O O O V O O O", "tags": "0010100110000100011111110000010100001110001101101101011001100100011011102112212211121121212121122212121112211112112122112222112222121221121212211111111111111111111111", "positions_angstrom": [[4.132, 8.754, 5.994], [2.688, 8.373, 5.293], [2.657, 0.043, 12.31], [7.721, 10.191, 6.356], [2.417, 0.883, 10.933], [3.812, 10.216, 6.602], [1.936, 1.716, 6.113], [3.7, 0.886, 13.23], [7.537, 0.894, 12.061], [5.612, 3.394, 6.706], [0.353, 2.418, 8.203], [10.269, 0.332, 6.709], [8.254, 7.881, 8.53], [9.536, 2.985, 10.328], [8.756, 3.938, 7.965], [3.432, 5.638, 8.413], [9.342, 2.672, 8.796], [1.555, 1.283, 17.198], [1.814, 5.716, 12.645], [6.773, 3.033, 10.808], [4.322, 8.956, 10.62], [6.212, 2.669, 13.478], [2.168, 1.902, 14.902], [1.453, 6.453, 10.139], [0.407, 1.832, 6.664], [3.043, 1.366, 8.382], [9.001, 9.326, 8.513], [4.945, 4.82, 6.283], [0.233, 7.231, 5.614], [3.45, 9.164, 11.963], [9.237, 6.753, 6.052], [3.518, 7.999, 9.631], [8.638, 3.799, 6.338], [2.546, 6.866, 9.038], [3.883, 5.871, 6.858], [1.753, 7.31, 6.14], [0.752, 6.381, 11.605], [9.859, 3.75, 11.707], [4.624, 10.43, 9.976], [9.83, 2.774, 5.837], [2.514, 5.866, 5.962], [5.71, 3.415, 8.31], [3.282, 3.601, 13.296], [3.564, 2.242, 14.138], [7.04, 8.724, 6.136], [9.969, 5.372, 11.506], [1.302, 10.125, 13.044], [8.46, 1.379, 8.318], [5.563, 3.584, 9.91], [0.805, 3.302, 12.288], [4.424, 7.41, 6.882], [7.747, -0.081, 13.359], [5.634, 8.903, 5.332], [0.15, 8.986, 13.319], [1.755, 4.204, 13.28], [9.16, 6.843, 7.675], [8.917, 5.226, 5.625], [3.609, 1.241, 9.886], [7.939, 7.166, 9.944], [3.354, 1.25, 6.814], [6.888, 8.104, 7.658], [4.229, 6.109, 16.03], [7.098, 3.296, 6.041], [4.581, 2.198, 6.302], [8.854, 0.055, 7.468], [4.675, 2.171, 15.322], [8.616, 3.336, 12.647], [1.863, 7.658, 7.759], [0.257, 8.443, 14.817], [4.273, 2.67, 10.302], [7.258, 2.488, 12.273], [8.114, 7.74, 5.39], [9.212, 1.057, 24.48], [6.912, 1.3, 18.86], [8.179, 2.898, 18.846], [6.403, 1.054, 24.53], [9.213, 4.559, 24.477], [8.104, 8.024, 20.72], [1.473, 2.805, 22.718], [3.968, 8.055, 24.481], [8.213, 6.144, 18.865], [0.119, 4.614, 20.661], [1.579, 8.135, 19.186], [10.507, 9.804, 24.106], [5.343, 0.828, 20.07], [4.27, 2.804, 20.383], [3.963, 1.062, 24.476], [8.101, 4.53, 20.894], [7.84, 1.056, 23.007], [7.876, 9.882, 18.805], [4.004, 6.304, 22.521], [2.896, 2.774, 19.024], [9.219, 8.057, 24.48], [5.454, 4.629, 20.72], [3.125, 6.189, 18.854], [3.96, 4.559, 24.481], [6.402, 4.555, 24.531], [3.998, 2.812, 22.521], [6.879, 4.553, 19.263], [5.257, 6.306, 24.106], [7.067, 7.871, 18.538], [2.592, 4.557, 23.005], [9.474, 2.785, 20.446], [9.546, 6.35, 20.401], [4.384, 6.324, 20.428], [6.723, 2.806, 22.717], [10.51, 6.306, 24.102], [2.894, 1.061, 20.915], [7.977, 7.893, 16.824], [8.05, 1.105, 20.794], [10.054, 2.481, 16.028], [9.249, 2.804, 22.523], [1.588, 4.479, 19.219], [1.543, 1.084, 19.242], [7.84, 4.556, 23.006], [4.18, 9.765, 20.475], [9.252, 9.804, 22.522], [1.153, 4.556, 24.528], [2.511, 7.868, 17.161], [9.341, 9.779, 20.353], [1.153, 1.055, 24.534], [6.409, 8.057, 24.532], [6.726, 9.805, 22.714], [5.252, 2.806, 24.104], [1.476, 4.165, 17.185], [2.911, 9.871, 18.929], [6.728, 6.307, 22.72], [5.26, 9.804, 24.105], [1.476, 9.806, 22.718], [4.003, 9.802, 22.524], [0.132, 8.102, 20.651], [9.253, 6.307, 22.52], [0.3, 9.73, 18.75], [2.595, 8.057, 23.007], [2.589, 1.056, 23.007], [2.851, 8.009, 20.837], [2.916, 4.588, 20.854], [1.479, 6.308, 22.712], [0.537, 6.372, 18.819], [10.503, 2.804, 24.107], [0.064, 0.942, 20.66], [7.844, 8.056, 23.008], [1.16, 8.054, 24.53], [5.355, 8.181, 20.122], [7.154, 3.507, 15.88], [5.639, 8.082, 11.015], [4.038, 6.988, 17.372], [0.179, 6.248, 16.111], [5.65, 6.149, 18.59], [1.108, 4.271, 14.738], [6.509, 1.08, 16.88], [9.393, 10.23, 16.377], [5.596, 5.229, 10.204], [3.637, -0.114, 16.359], [5.654, 2.969, 18.866], [6.671, 9.322, 13.728], [6.531, 6.594, 10.854], [6.475, 7.166, 14.84], [6.558, 2.139, 15.319], [7.857, 1.019, 14.62], [9.234, 9.761, 13.183], [0.287, 7.827, 12.157], [1.131, 2.762, 16.171], [7.026, 6.19, 12.315], [5.23, 8.284, 17.266], [0.404, 2.786, 19.067]]}, "run_times": ["melt and quench of 2 cells with the learned potential PET-MAD, 64 runs (166 atoms): 2,913 to 5,235 s each on 4 vCPUs (AMD EPYC, Intel Xeon).", "r²SCAN relaxation, 128 runs (166 atoms): 122 to 1,188 s each on 16 vCPUs (AMD EPYC, Intel Xeon).", "HSE06 single point, 4 runs (166 atoms): 581 to 1,053 s each on 16 vCPUs (AMD EPYC)."]}